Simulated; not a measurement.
{"formula": "LiY2FeO6", "space_group": "R-3", "property": "refractive index and optical absorption", "method": {"name": "r²SCAN+U by independent particles, moved to HSE06's gap, without excitons, local fields, phonons or spin–orbit coupling", "program": "dft", "known_error": "We have no test on magnets, and in our tests on 54 other crystals with direct gaps over 1.2 eV, it missed the refractive index measured below the gap by 3% on average."}, "notes": ["In a magnet one shift for all transitions is crude, and those within an ion's own shell, which colour many such crystals, are missing.", "The onsets share the error of HSE06's gap. In our tests on 44 magnetic insulators of 3d metals, HSE06 missed the measured gap, mostly an edge of absorption, by 0.7 eV on average, and was usually too wide.", "The remaining notes are on the crystal's structure and ground state.", "In our tests on oxides, the gap in r²SCAN with a U missed measured ones by 0.5 eV on average, and was about as often too wide as too narrow.", "r²SCAN+U can choose the wrong magnetic order, or give one to a crystal that really has none."], "caution": "Some of these results are doubtful; see the notes after them.", "structure": {"cell": {"a": 5.371, "c": 12.465}, "sites": [["Li", "3a", 0, 0, 0], ["Y", "6c", 0, 0, 0.2523], ["Fe", "3b", 0, 0, 0.5], ["O", "18f", 0.0212, 0.4268, 0.2499]], "relaxed_in": "r²SCAN+U (U = 2.5 eV on Fe)", "starting_structure": "a guess, made by putting other elements into another crystal's structure, and relaxing or resizing it with learned potentials"}, "values": {"refractive_index_at_long_wavelengths": 2.48, "electronic_permittivity": 6.17, "refractive_index_at_589_nm": 2.74, "refractive_index_at_589_nm_by_polarisation": {"across c": 2.74, "along c": 2.76}, "birefringence_at_long_wavelengths": 0.015, "birefringence_at_589_nm": 0.033, "abbe_number": null, "onset_of_direct_absorption_at_1_per_μm_eV": 2.73, "onset_above_band_gap_eV": 0.12, "onset_of_direct_absorption_at_10_per_μm_eV": 2.95, "direct_absorption_at_589_nm_per_μm": 0, "efficiency_of_an_ideal_solar_cell_0.5_μm_thick_by_direct_absorption_percent": 8.4}, "ground_state": {"method": "r²SCAN+U", "program": "dft", "energy_above_hull_meV_per_atom": 56, "magnetic_order": "antiferromagnetic"}, "notes_on_the_results": {"notes": ["Every transition is moved up by 0.85 eV, which makes the least direct gap 2.62 eV, as in HSE06. That is also its band gap, to within 0.02 eV.", "The transition across r²SCAN+U's least direct gap is weak: its Kane energy 2|p|²/m is 0.12 eV, as a mean over polarisations (0.17 across c and 0.00 along c). No transition at that point up to 3.0 eV higher has a mean Kane energy of 1 eV.", "Some polarisation reaches 1 per μm at 2.65 eV, and at 2.86 eV all of them do, a spread of 0.21 eV. By axis, it is first reached at 2.69 eV across c and 2.77 eV along c.", "Up to 10 eV, the mean ε₂, smoothed by 0.1 eV, has peaks of 9.4 at 3.5 eV and 5.4 at 5.0 eV.", "The mean index rises by 0.3221 from 656 to 486 nm, for an Abbe number of 5.4, which doesn't count, since the crystal absorbs at or near those wavelengths.", "Sunlight (AM1.5G) offers 5.0 mA/cm² above the band gap of 2.60 eV, of which a film 500 nm thick on a mirror, with no reflection at its front, absorbs 4.0. With only the radiative loss of a perfect absorber with that gap, a film's efficiency would be 8.4%.", "The order of its spins splits polarisations that the given structure makes alike, so the spread of the onsets is unsure, and the birefringence may owe something to that order.", "The remaining notes are on the crystal's structure and ground state.", "Another structure of this formula, one from our own calculations in space group P2_1/c, lies 49 meV per atom below the crystal."]}, "run_times": {"this_property": ["HSE06 single point with band energies (20 atoms, 32 k-points, bands at 2 k-points, spin-polarised): 47 s on 16 vCPUs (Intel Xeon).", "r²SCAN+U single point with independent-particle optics (20 atoms, 216 k-points, 157 bands, k·p interpolation between the k-points, spin-polarised): 50 s on 16 vCPUs (AMD EPYC).", "r²SCAN+U single point with independent-particle optics (20 atoms, 216 k-points, 1 k-point for the optics, 57 empty bands, spin-polarised): 19 s on 16 vCPUs (AMD EPYC).", "Together these used 31 vCPU-minutes."]}}